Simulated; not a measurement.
{"formula": "CaAg2Al2", "space_group": "I4/mmm", "property": "relaxed structure and formation energy", "method": {"name": "r²SCAN", "program": "dft", "known_error": "On alloys and other crystals with few anions or none in our tests, it missed measured formation enthalpies by 0.05 eV per atom and volumes by 1.5% on average. Its competing phases and elements may have used any of our builds. Put on one zero, their energies agreed within 0.13 meV per atom in nine of ten, but about one magnetic run in fifty ended in another state."}, "notes": ["A learned potential took the relaxation's first steps, and DFT finished it. No distortion of lower symmetry was looked for, except any that an order of spins or orbitals brings, so the crystal may be unstable against one.", "The hull is built from a list of measured and predicted phases of these elements, in the same method. Most of those were relaxed by a learned potential and then loosely by DFT, which in a few left the potential's cell as it was.", "In our tests the cohesive energies of 22 transition metals missed by 0.4 eV per atom on average, and a compound carries its elements' errors in proportion.", "The states at the Fermi level are averaged over about 0.1 eV.", "The formation energy is relative to fcc Ca, fcc Ag and fcc Al.", "Our list of phases has no other structure of this formula, so none was compared."], "structure": {"cell": {"a": 4.229, "c": 11.615}, "sites": [["Ca", "2a", 0, 0, 0], ["Ag", "4e", 0, 0, 0.3823], ["Al", "4d", 0, 0.5, 0.25]], "relaxed_in": "r²SCAN", "before_relaxation": {"source": "a calculated one from the Open Quantum Materials Database", "space_group": "I4/mmm", "cell": {"a": 4.216, "c": 11.744}, "sites": [["Ca", "2a", 0, 0, 0], ["Ag", "4e", 0, 0, 0.3836], ["Al", "4d", 0, 0.5, 0.25]]}}, "values": {"formation_energy_eV_per_atom": -0.238, "energy_above_hull_meV_per_atom": 62, "cohesive_energy_eV_per_atom": 3.24, "band_gap_eV": 0.0, "states_at_fermi_level_per_eV_per_atom": 0.47, "unenhanced_sommerfeld_coefficient_mJ_per_K2_per_mol_of_atoms": 1.11, "density_g_per_cm3": 4.95, "volume_Å3_per_atom": 20.77, "magnetic_order": "none", "dimensions_of_bonding": 3, "is_polar": false, "nearest_neighbours_Å": {"Ag–Al": 2.61, "Ca–Ag": 3.29}, "neighbours": {"Ca": "8 Ag at 3.29 Å and 8 Al at 3.59 Å", "Ag": "4 Al at 2.61 Å, 1 Ag at 2.73 Å and 4 Ca at 3.29 Å", "Al": "4 Ag at 2.61 Å, 4 Al at 2.99 Å and 4 Ca at 3.59 Å [distorted cuboctahedron]"}, "lowest_mixture_of_other_formulas": [{"formula": "CaAg2Al3", "space_group": "P6/mmm", "share_of_atoms": 0.6, "formation_energy_eV_per_atom": -0.302, "structure_is_from": "Alexandria"}, {"formula": "Ca2Ag3Al", "space_group": "P6_3/mmc", "share_of_atoms": 0.2, "formation_energy_eV_per_atom": -0.317, "structure_is_from": "Alexandria"}, {"formula": "CaAg3Al2", "space_group": "Cmmm", "share_of_atoms": 0.2, "formation_energy_eV_per_atom": -0.275, "structure_is_by_analogy": true}], "energy_above_that_mixture_meV_per_atom": 62}, "notes_on_the_results": {"notes": ["No lower state came from starting with parallel spins."]}, "run_times": {"relaxation_and_ground_state": ["The learned potential PET-MAD, first guess at the structure, which DFT may not use (5 atoms): 12 s on 4 vCPUs (AMD EPYC).", "r²SCAN single point, 5 runs (5 atoms): from 5 s (288 k-points, light settings) to 13 s (864 k-points) on 4 vCPUs (Intel Xeon), summing to 50 s.", "r²SCAN relaxation, 2 runs (5 atoms, 6 steps): 17 s (400 k-points) and 18 s (864 k-points) on 4 vCPUs (Intel Xeon).", "r²SCAN single point with band energies (5 atoms, 512 k-points, bands at 184 k-points): 24 s on 4 vCPUs (Intel Xeon).", "Together these used 8.1 vCPU-minutes."]}}